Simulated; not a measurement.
{"film": "amorphous MgAl₂O₄", "guest": "Mn", "charge": "0", "method": "Plane-wave PAW DFT in our DFT code, at Γ, in fixed periodic cells with one added atom of the guest. Many starts were proposed by a learned potential, and r²SCAN found every structure here, with a cutoff of 330 eV, coarse grids and a held total spin. Energies are single points at those structures, with a free spin and the program's search for lower electronic states, in r²SCAN, r²SCAN+rVV10 and PBEsol at 570 eV, and in HSE06 and DD-PBE0 at 510 eV. (The cutoffs are smooth, and the program's warnings quote their upper ends, 10% higher.) Another method may prefer another site, spin or path than r²SCAN's. DD-PBE0 is PBE0 with 1/ε∞ of exact exchange, here 0.36. A full shell with a wide gap was tested for a magnetic state only in r²SCAN. There is no spin–orbit coupling, and no thermal or zero-point term. A cell's highest filled and lowest empty Kohn–Sham levels are given where they lie at the guest, shifted for its images, which can put them outside the gap.", "cells": "The film is modelled by 6 periodic cells, with no surface, which were chosen from 8 for a low energy and a wide gap. First the learned potential PET-MAD-S 1.6 quenched them from the melt at a median rate of about 60 K/ps, with springs to keep hot anions from pairing. r²SCAN, in an earlier build of our DFT code, then aged each by keeping whichever of over 100 local disturbances lowered it, and r²SCAN+rVV10 relaxed it to zero stress. This record uses 2 of them.", "check_against_measurements": "This film and charge haven't been checked. In the method's main check, which it missed, singly charged ions' barriers in SiO₂ and As₂Se₃ were about a quarter too low. Six looser comparisons were from 56% too low to 31% too high, and four disputed or doubtful measurements were missed by factors of 2 to 9.", "known_errors": "Cells' barriers scatter by a median 21% of their mean. A missed chain leaves a barrier too high, and a missed site too low. Searched twice as hard from another seed, 11 barriers under 2.8 eV moved by a mean of 7% (37% at worst). Higher ones are usually too high: 11 moved by a mean of 12% (39% at worst), mostly downwards. The RPA, at r²SCAN's structures, differed from 113 full shells' barriers by a mean of 4%, and VASP's r²SCAN from 14 barriers by 1%. In cells four times as large, 9 barriers at charge +1 moved by a mean of 1.4%, and 3 other saddles weren't found again. Real films have rarer and deeper traps, and other defects, than a few small cells do.", "film_alone": {"atoms_in_a_cell": {"Al": 30, "Mg": 15, "O": 60}, "density_g_per_cm3": 3.11, "r²SCAN_permittivity_at_Γ_as_a_median_of_three_cells": {"static": 8.49, "optical": 2.79}, "gap_at_Γ_eV": {"r²SCAN": 4.29, "r²SCAN+rVV10": 4.22, "PBEsol": 3.54, "HSE06": 5.33, "DD-PBE0": 7.17}}, "definitions": "A cell's barrier is the highest top on the lowest chain of hops found that takes the guest from its lowest site to a site at least 10 Å away, and counts from the lowest site. The search, in r²SCAN, pulled the guest from the low sites in many directions, ran elastic bands between some of them, converged the saddles that mattered, and relaxed to both sides of each. The other methods were run only at the first site and r²SCAN's one or two highest tops, so they can miss their own highest. It's that atom's own barrier, with no field and no other defect. The charge is the whole cell's, and the barrier has no correction for its images. The film's strain energy is that of its atoms as they stand, with the guest taken away, over the untouched film. Its lasting change compares the last site with the first, each emptied and relaxed. Two of the film's atoms count as bonded up to 0.33 Å over their covalent radii's sum, unless both are Si, Ge, B or P and they share two or more N, O or C neighbours. A bond is listed as broken or made only if their distance also changes by over 0.5 Å, and a metal's contacts with metals, Si or Ge aren't listed.", "this_charge's_mean_energy_over_the_stablest_at_mid-gap_eV": {"HSE06": 3.41}, "mean_barrier_eV": {"r²SCAN": 2.1, "r²SCAN+rVV10": 2.09, "PBEsol": 1.89, "HSE06": 2.05, "DD-PBE0": 2.14}, "methods_spread_percent_of_r²SCAN's": 12, "methods_agree_on_the_cells'_order": true, "rates": {"about": "log₁₀ of the rate a second of such a move, from each method's mean barrier, with an assumed prefactor of 10¹³ a second, no field, and the film and the charge unchanged. An error of 0.2 eV is 1.5 powers of ten at 400 °C.", "100 °C": {"r²SCAN": -15.4, "r²SCAN+rVV10": -15.2, "PBEsol": -12.5, "HSE06": -14.7, "DD-PBE0": -15.9, "r²SCAN's_slowest_and_fastest_cells": [-18.3, -12.4]}, "400 °C": {"r²SCAN": -2.7, "r²SCAN+rVV10": -2.6, "PBEsol": -1.2, "HSE06": -2.3, "DD-PBE0": -3.0, "r²SCAN's_slowest_and_fastest_cells": [-4.4, -1.1]}}, "by_cell": {"cell 1": {"search": "7 paths that a learned potential proposed, 268 pulls and 15 bands met 124 sites and 34 converged saddles, in 11,701 force calls, of which the last 3,987 gained little or nothing.", "barrier_eV": {"r²SCAN": 2.32, "r²SCAN+rVV10": 2.34, "PBEsol": 2.21, "HSE06": 2.23, "DD-PBE0": 2.15}, "r²SCAN": {"lowest_site": {"film's_bonds_changed": {"broken": {"Mg–O": 1}, "made": {"Mg–O": 1}}, "neighbours_Å": "O 2.03, O 2.07, O 2.19, Al 2.62", "guest's_Bader_charge_e": 0.69, "cell's_moment_μB": 5.0, "guest's_Hirshfeld_moment_μB": 4.13, "film's_strain_energy_eV": 1.16, "atoms_within_3.6_Å_of_the_guest_xyz": "O -0.83 -1.14 1.46; O 0.49 2.01 -0.11; O -1.69 -0.85 -1.10; Al 2.36 -0.90 -0.69; O 2.25 -0.82 1.21; Al -0.85 2.31 -1.32; Al -2.06 -2.07 0.48; O -2.32 1.88 -0.19; Al -2.97 0.31 -0.68; Mg 0.94 -1.97 2.17; Al -1.16 -0.06 2.86; O -1.47 1.20 -2.56; O 1.63 -2.70 -0.61; O 2.90 0.84 -1.09; Al 2.26 2.27 -0.38; Al -1.26 -0.57 -2.92; Mg -0.14 2.91 1.53; O -1.12 1.66 2.67; O 2.03 -1.16 -2.50"}, "highest_top": {"distance_from_the_lowest_site_Å": 7.8, "film's_bonds_changed_since_then": {"broken": {"Al–O": 3, "Mg–O": 2}, "made": {"Al–O": 2, "Mg–O": 1}}, "neighbours_Å": "O 2.04, O 2.09, O 2.11, Al 2.35, O 2.45, O 2.56", "guest's_Bader_charge_e": 0.76, "cell's_moment_μB": 5.0, "guest's_Hirshfeld_moment_μB": 4.03, "film's_strain_energy_eV": 4.09, "atoms_within_3.6_Å_of_the_guest_xyz": "O 0.39 0.61 -1.91; O 0.07 2.07 0.27; O -0.21 -1.86 0.98; Al -0.47 -1.80 -1.42; O 1.97 -0.42 1.40; O -0.60 0.42 2.45; Al 0.52 -0.99 2.32; Al -0.79 1.92 -1.52; O -2.29 1.38 -0.75; O 1.39 -2.18 -1.09; Al -0.07 2.06 2.04; Al 2.48 -1.78 0.37; Mg -1.99 -2.46 1.43"}, "hops": [{"top_eV": 1.11, "neighbours_at_the_top_Å": "O 2.05, O 2.12, O 2.17, O 2.26, Al 2.42, Mg 2.67", "next_site_eV": 0.66, "neighbours_there_Å": "O 1.93, O 2.08, O 2.14, Al 2.49", "guest_moves_Å": 3.4, "film's_largest_move_Å": 1.1, "lesser_sites_passed": 3}, {"top_eV": 2.06, "neighbours_at_the_top_Å": "O 2.08, O 2.12, O 2.20, Al 2.52, Mg 2.54", "next_site_eV": 0.34, "neighbours_there_Å": "O 2.04, O 2.10, O 2.13, O 2.25, O 2.56", "guest_moves_Å": 3.3, "film's_largest_move_Å": 1.1}, {"top_eV": 2.32, "neighbours_at_the_top_Å": "O 2.04, O 2.09, O 2.11, Al 2.35, O 2.45, O 2.56", "next_site_eV": 0.14, "neighbours_there_Å": "O 2.00, O 2.00, O 2.12, Al 2.55", "guest_moves_Å": 4.4, "film's_largest_move_Å": 0.4, "lesser_sites_passed": 1}], "film's_bonds_changed_at_the_end": {"broken": {"Mg–O": 2}, "made": {"Mg–O": 2}}, "lasting_change_in_the_film_eV": 0.04}}, "cell 2": {"search": "189 pulls and 15 bands met 66 sites and 17 converged saddles, in 6,743 force calls, of which the last 4,076 gained little or nothing.", "barrier_eV": {"r²SCAN": 1.88, "r²SCAN+rVV10": 1.83, "PBEsol": 1.58, "HSE06": 1.87, "DD-PBE0": 2.13}, "r²SCAN": {"lowest_site": {"film's_bonds_changed": {"broken": {"Al–O": 2}}, "neighbours_Å": "O 2.13, O 2.23, O 2.41, O 2.48, Al 2.59", "guest's_Bader_charge_e": 0.66, "cell's_moment_μB": 5.0, "guest's_Hirshfeld_moment_μB": 4.51, "highest_filled_level": {"over_the_film's_valence_edge_eV": 2.58, "share_on_the_guest": 0.34}, "film's_strain_energy_eV": 3.57, "atoms_within_3.6_Å_of_the_guest_xyz": "O 1.60 1.41 -0.08; O 0.00 0.50 2.18; O -0.80 -0.15 -2.26; O -2.40 0.64 -0.09; Al 1.79 -1.78 0.55; Mg 2.03 0.91 1.93; Al -2.23 0.78 -1.84; O 1.82 -0.02 -2.62; Al -1.07 -0.69 2.96; Mg -2.94 -1.34 0.15; Al 2.61 1.07 -1.58; Al 1.12 3.13 -0.05; O -2.16 -1.71 1.93; Al -0.96 -1.91 -2.59; O -0.24 3.27 1.08; Al -0.46 2.26 2.57; O 0.34 -2.88 -1.92; O 3.19 -0.84 1.41; O -2.35 -2.29 -1.45"}, "highest_top": {"distance_from_the_lowest_site_Å": 9.9, "film's_bonds_changed_since_then": {"broken": {"Mg–O": 3}, "made": {"Al–O": 2, "Mg–O": 4}}, "neighbours_Å": "O 2.07, O 2.09, O 2.10, O 2.13, O 2.39, O 2.60", "guest's_Bader_charge_e": 1.35, "cell's_moment_μB": 5.0, "guest's_Hirshfeld_moment_μB": 4.45, "lowest_empty_level": {"over_the_film's_valence_edge_eV": 4.45, "share_on_the_guest": 0.74}, "film's_strain_energy_eV": 2.84}, "hops": [{"top_eV": 0.9, "top_is": "the highest point of a pull or a band, as no saddle converged", "neighbours_at_the_top_Å": "O 1.97, Al 2.46, O 2.46, O 2.51, O 2.57", "next_site_eV": 0.08, "neighbours_there_Å": "O 2.15, O 2.20, Al 2.76", "guest_moves_Å": 0.4, "film's_largest_move_Å": 0.7}, {"top_eV": 1.36, "top_is": "the highest point of a pull or a band, as no saddle converged", "neighbours_at_the_top_Å": "O 2.14, O 2.28, O 2.32, O 2.36, Mg 2.73", "next_site_eV": 0.39, "neighbours_there_Å": "O 2.11, O 2.15, O 2.17, O 2.18, O 2.27", "guest_moves_Å": 1.2, "film's_largest_move_Å": 1.2, "lesser_sites_passed": 5}, {"top_eV": 1.81, "neighbours_at_the_top_Å": "O 1.87, O 1.92, O 2.07, Mg 2.59, O 2.60", "next_site_eV": 0.16, "neighbours_there_Å": "O 2.06, O 2.12, O 2.21, O 2.23, Al 2.52", "guest_moves_Å": 4.4, "film's_largest_move_Å": 1.2, "lesser_sites_passed": 4}, {"top_eV": 0.75, "top_is": "the highest point of a pull or a band, as no saddle converged", "neighbours_at_the_top_Å": "O 2.00, O 2.06, O 2.08, Al 2.45, Al 2.47, Al 3.04", "next_site_eV": 0.18, "neighbours_there_Å": "O 2.12, O 2.15, O 2.15, O 2.17, Al 2.50", "guest_moves_Å": 0.1, "film's_largest_move_Å": 0.5}, {"top_eV": 1.43, "neighbours_at_the_top_Å": "O 1.94, O 2.26, O 2.29, Al 2.35, Al 2.56, O 2.64, Mg 2.89", "next_site_eV": 0.4, "neighbours_there_Å": "O 2.07, O 2.11, O 2.20, O 2.24, Al 2.54, Mg 2.65", "guest_moves_Å": 3.3, "film's_largest_move_Å": 0.6}, {"top_eV": 1.88, "neighbours_at_the_top_Å": "O 2.07, O 2.09, O 2.10, O 2.13, O 2.39, O 2.60", "next_site_eV": 1.25, "guest_moves_Å": 4.8, "film's_largest_move_Å": 1.9, "lesser_sites_passed": 2}], "film's_bonds_changed_at_the_end": {"broken": {"Mg–O": 5}, "made": {"Al–O": 3, "Mg–O": 4}}, "lasting_change_in_the_film_eV": 0.0}}}, "doubts": ["Some of these results are doubtful; see the notes after them."], "notes_on_the_results": {"doubts": ["At the lowest site in cell 1, in r²SCAN, r²SCAN+rVV10, PBEsol, HSE06 and DD-PBE0, an electron lies in the film, away from the guest.", "At the lowest site in cell 1, the program questions the state or energy in HSE06 and DD-PBE0 (gap_may_close).", "At the highest top in cell 1, in r²SCAN, r²SCAN+rVV10, PBEsol, HSE06 and DD-PBE0, an electron lies in the film, away from the guest.", "At the highest top in cell 1, the program questions the state or energy in HSE06 and DD-PBE0 (gap_may_close).", "At the highest top in cell 2, in r²SCAN, r²SCAN+rVV10, PBEsol, HSE06 and DD-PBE0, an electron lies in the film, away from the guest.", "At the highest top in cell 2, the program questions the state or energy in HSE06 and DD-PBE0 (gap_may_close).", "In the single step over the highest top in cell 2, one of the film's atoms moves 2.2 Å, and the guest only 0.2 Å. That may be what frees the guest, or a lower chain may avoid it."]}, "run_times": ["further relaxations at one charge, in r²SCAN at the searches' cutoff, in our DFT code, 2 runs (106 atoms): 126 to 163 s each on one H100.", "a stretch of the search for hops, in r²SCAN at the searches' cutoff, in our DFT code, 3 runs (106 atoms): 593 to 1,298 s each on one H100.", "searches for saddles and their ends with a learned potential, and not DFT, 2 runs (106 atoms): 363 to 577 s each on one shared H100.", "saddles from proposed paths, in r²SCAN at the searches' cutoff, in our DFT code (106 atoms): 304 s on one H100.", "bands that could complete a lower chain, in r²SCAN at the searches' cutoff, in our DFT code (106 atoms): 56 s on one H100.", "single points in r²SCAN, with the search for lower states, in our DFT code, 6 runs (105 to 106 atoms): 67 to 637 s each on 8 vCPUs (AMD EPYC 9755).", "single points in r²SCAN, then r²SCAN+rVV10, then PBEsol, with the search for lower states, in our DFT code, 5 runs (106 atoms): 170 to 265 s each on 8 vCPUs (AMD EPYC 9755).", "single points in HSE06, then DD-PBE0, with the search for lower states, in our DFT code, 5 runs (106 atoms): 26 to 37 s each on one H100.", "relaxations of the film with the guest taken out, in r²SCAN at the searches' cutoff, in our DFT code, 2 runs (105 atoms): 143 to 313 s each on 4 vCPUs (AMD EPYC 9755)."]}